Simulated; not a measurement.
{"formula": "Rb5IBr4", "space_group": "Immm", "property": "refractive index and optical absorption", "method": {"name": "r²SCAN+rVV10 by independent particles, moved to HSE06's gap, without excitons, local fields, phonons or spin–orbit coupling", "program": "dft", "known_error": "In our tests on 54 crystals with direct gaps over 1.2 eV, it missed the refractive index measured below the gap by 3% on average, while Abbe numbers were about a quarter too high, and absorption near the edge was often only half the measured."}, "notes": ["If p, d or f levels of I form a band edge, spin–orbit coupling mixes them, which can brighten a weak or forbidden transition, though not one that parity forbids, and can shrink the spread between polarisations.", "The onsets rest on HSE06's gap, which is too narrow in such halides, and leave out excitons, which lower a real edge and so take back part of that error. In our tests on five, that gap lay from 1.5 eV under the measured edge of absorption to 0.3 above it.", "The remaining notes are on the crystal's structure and ground state.", "The gap of a halide in r²SCAN+rVV10 is typically 25 to 35% too narrow, by our tests.", "With spin–orbit coupling a gap in r²SCAN+rVV10 is usually too narrow, so it needn't be nearer the real one than the gap without."], "caution": "Some of these results are doubtful; see the notes after them.", "structure": {"cell": {"a": 4.901, "b": 6.959, "c": 24.534}, "sites": [["Rb", "2a", 0, 0, 0], ["Rb", "4i", 0, 0, 0.1981], ["Rb", "4i", 0, 0, 0.3923], ["I", "2d", 0.5, 0, 0.5], ["Br", "4j", 0.5, 0, 0.1005], ["Br", "4j", 0.5, 0, 0.2959]], "relaxed_in": "r²SCAN+rVV10", "starting_structure": "a calculated one from the Alexandria database"}, "values": {"refractive_index_at_long_wavelengths": 1.63, "electronic_permittivity": 2.64, "refractive_index_at_589_nm": 1.65, "birefringence_at_long_wavelengths": 0.001, "birefringence_at_589_nm": 0.002, "abbe_number": 35, "onset_of_direct_absorption_at_1_per_μm_eV": 5.16, "onset_above_band_gap_eV": 0.15, "onset_of_direct_absorption_at_10_per_μm_eV": 6.08, "direct_absorption_at_589_nm_per_μm": 0, "efficiency_of_an_ideal_solar_cell_0.5_μm_thick_by_direct_absorption_percent": 0.0}, "ground_state": {"method": "r²SCAN+rVV10", "program": "dft", "energy_above_hull_meV_per_atom": 9, "magnetic_order": "none"}, "notes_on_the_results": {"notes": ["Every transition is moved up by 0.57 eV, which makes the least direct gap 5.01 eV, as in HSE06. That is also its band gap.", "The transition across r²SCAN+rVV10's least direct gap, at Γ, is weak: its Kane energy 2|p|²/m is 0.91 eV, as a mean over polarisations (2.7 along a, 0.00 along b and 0.00 along c). The first transition at that point whose mean Kane energy is 1 eV or more lies 0.10 eV higher.", "Some polarisation reaches 1 per μm at 5.06 eV, and at 5.27 eV all of them do, a spread of 0.22 eV. By axis, it is first reached at 5.06 eV along a, 5.14 eV along b and 5.27 eV along c.", "Up to 12 eV, the mean ε₂, smoothed by 0.1 eV, has peaks of 3.8 at 7.9 eV and 3.7 at 10.3 eV.", "Spin–orbit coupling, which is left out, narrows the least direct gap by 0.26 eV, and may move the onsets by as much."]}, "run_times": {"this_property": ["HSE06 single point with band energies (10 atoms, 15 k-points, bands at 5 k-points): 17 s on 16 vCPUs (Intel Xeon).", "r²SCAN+rVV10 single point with independent-particle optics (10 atoms, 40 k-points, 20-point k-mesh for the optics, 115 bands, k·p interpolation between the k-points): 87 s on 4 vCPUs (Intel Xeon).", "r²SCAN+rVV10 single point with independent-particle optics (10 atoms, 40 k-points, 1 k-point for the optics, 32 empty bands): 42 s on 4 vCPUs (Intel Xeon).", "Together these used 13 vCPU-minutes."]}}